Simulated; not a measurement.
{"formula": "Li2Sr2UTe5", "space_group": "C2/m", "property": "band gap", "method": {"name": "HSE06, without phonons or spin–orbit coupling", "program": "dft", "known_error": "We have no test on such magnets, and in our tests on four magnetic dioxides of actinides HSE06 missed the measured gap by 0.3 eV on average."}, "notes": ["Whether the gap is direct is judged in the zone of the magnetic cell, which is twice as large as the crystal's primitive cell and folds its bands.", "Spin–orbit coupling, which is left out, splits the 5f bands of uranium, and may change this gap markedly.", "HSE06 with spin–orbit coupling isn't set up here for magnets.", "The remaining notes are on the crystal's structure and ground state.", "A partly filled 5f shell has several states in r²SCAN, and a calculation can end in one that is up to 0.1 eV per atom above the lowest, with another gap and another ranking of the magnetic orders.", "The ground state's moments on uranium are the spins alone, without the orbital moments that spin–orbit coupling brings. The real moments on uranium, and their order, may be quite different, or they may vanish.", "The ground state's two gaps alone don't show whether spin–orbit coupling has inverted the bands.", "r²SCAN+rVV10 can choose the wrong magnetic order, or give one to a crystal that really has none."], "values": {"band_gap_eV": 1.53, "gap_type": "indirect", "least_direct_gap_eV": 1.73, "band_gap_with_spin_orbit_eV": null}, "structure": {"cell": {"a": 14.839, "b": 4.48, "c": 10.984, "beta": 120.46}, "sites": [["Li", "4i", 0.4129, 0, 0.6633], ["Sr", "4i", 0.1648, 0, 0.7296], ["U", "2a", 0, 0, 0], ["Te", "2d", 0, 0.5, 0.5], ["Te", "4i", 0.1775, 0, 0.3008], ["Te", "4i", 0.3876, 0, 0.0696]], "relaxed_in": "r²SCAN+rVV10", "starting_structure": "a calculated one, made by putting other elements into a structure from the Materials Project or the Crystallography Open Database and relaxing it with the learned potential PET-OMat"}, "ground_state": {"method": "r²SCAN+rVV10", "program": "dft", "energy_above_hull_meV_per_atom": 39, "band_gap_eV": 0.37, "band_gap_with_spin_orbit_eV": 0.24, "magnetic_order": "antiferromagnetic"}, "run_times": {"this_property": ["HSE06 single point with band energies, with its SCF unconverged (20 atoms, 15 k-points, bands at 8 k-points, spin-polarised): 1.8 min on 16 vCPUs (Intel Xeon).", "HSE06 single point with band energies (20 atoms, 15 k-points, bands at 8 k-points, spin-polarised): 42 min on 16 vCPUs (Intel Xeon).", "HSE06 single point with band energies (20 atoms, 15 k-points, bands at 8 k-points, spin-polarised): 10 min on 32 vCPUs (Intel Xeon).", "PBEsol+U single point, 2 runs (20 atoms, 12 k-points, spin-polarised): 21 to 80 s each on 4 vCPUs (AMD EPYC).", "PBEsol+U search for the lowest filling of the orbitals (20 atoms, 12 k-points, spin-polarised, light settings): 1.8 min on 4 vCPUs (AMD EPYC).", "Together these used 17 vCPU-hours."]}}